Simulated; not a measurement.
{"fragment": "RhCp", "formula": "RhC5H5", "covered_by": "Si*, 24 in the cell, or 15.2 a nm²", "abbreviations": {"Cp": "cyclopentadienyl, C5H5"}, "face": "MnP-type RhSi(011)", "about": "Part of a network of reactions for the thermal atomic layer deposition of RhSi on itself. The slab was cut from the crystal at rev-vdW-DF2's lattice (a = 5.570, b = 3.107, c = 6.393 Å), and is 7.0 Å thick, with its lowest 50% of atoms held and Si outermost. In rev-vdW-DF2 it had the lowest surface energy of 38 endings of 9 low-index faces that aren't polar, each in its smallest cell, at chemical potentials midway between those of the film's equilibria with its two neighbouring solids. In rev-vdW-DF2's tests of this slab with Cl, CO and an adatom, a finer k-mesh than the energies' moved an energy of adsorption by up to 0.02 eV (1.2%), and more held layers by 0.05 eV (3.8%), where the percentages are of those energies' mean size. The film is taken to be this form of the crystal, though it may grow in another, or be amorphous.", "method": "Plane-wave PAW DFT in our DFT code. rev-vdW-DF2 made the structures and vibrations, from starts that learned potentials proposed, and r²SCAN+rVV10, optB88-vdW and RPBE are single points on those structures. optB88-vdW is close kin to rev-vdW-DF2, so their agreement shows little. RPBE has no dispersion, so it binds large fragments too weakly, to the slab and to each other. A star marks what is adsorbed. Energies are electronic, with no zero-point energy unless they say so. PET-MAD ran with D3 dispersion. The slab is Rh48Si48, with its lowest 48 atoms held, in a cell of 1.58 nm² by 27.5 Å, with a dipole correction. Its k-mesh is 2×2 shifted for structures and 2×2 shifted for energies, which are extrapolated from a Gaussian smearing of 0.2 eV. Each energy had a search for lower electronic states. rev-vdW-DF2's also tested for a magnet, and the other methods have spin only where it found one. In a bond or a structure the slab's atoms are marked (s) and the layer's (l), and z is from the slab's highest atom under the layer alone. Atoms count as bonded within 1.22 times the sum of their covalent radii plus 0.1 Å, and hollows of different stacking aren't told apart. Wavenumbers are with the slab held still, so by the reduced mass the stretch of a bond to one of its atoms is too low, by up to about half where that atom is much the lighter. The layer is held still too, so the stretch of a heavy atom's bond to one of its light atoms can be several times too low. The layer serves as the surface. Its atoms stay near their places in the lowest arrangement found in which all touch the slab, and none of the slab's moves by over about 1.8 Å. Each energy is taken against that layer alone. Whatever the equation names is added to the whole layer. Whether such a layer would form, or last at a process's temperature, isn't tested here.", "the_layer_alone_in_rev-vdW-DF2": {"copies_by_their_bonds": {"Si to 2 Rh and 1 Si": 8, "Si to 1 Si": 7, "Si to 1 Rh and 1 Si": 5, "Si to 1 Rh and 2 Si": 4}, "contacts_of_bonding_length_between_copies": {"Si–Si": 34}}, "known_errors": ["Against 9 binding energies of H, O and small molecules on Ru, Rh and Ir, derived from measurements, the mean absolute error was 0.33 eV (29% of the mean size) in rev-vdW-DF2, 0.49 (43%) in r²SCAN+rVV10, 0.33 (29%) in optB88-vdW and 0.29 (25%) in RPBE. In rev-vdW-DF2, all of them were too strong. RPBE's error is mostly that of NH₃ and two alkanes, which it binds too weakly or not at all. In rev-vdW-DF2, 7 differences between them of over 0.2 eV (0.61 on average) were 25% off, and 100% had the right sign. So rev-vdW-DF2 missed our pass mark (0.2 eV and 25%, with differences under 50% off and 85% right in sign). Trends between faces are barely tested. No measured case had a halogen, a precursor or a large ligand, or was on Mo or a compound.", "In all 26 whole reactions that were checked against tabulated enthalpies (of metal halides, carbonyls and RuO₄), all four methods put the way from the gaseous precursor to the film too far uphill, by a mean 1.6 to 1.9 eV a molecule (47% to 57% of the mean size). Their spread doesn't show this error, and how it's shared among the steps is unknown.", "That check is of clean faces. Among spectators only two values were checked, water's binding among O on Ru and CO's barrier to burning among O on Rh (with 0.44 of a layer, against the measured 0.5), and the mean absolute error was 0.18 eV (20% of the mean size) in rev-vdW-DF2, 0.33 (37%) in r²SCAN+rVV10, 0.18 (21%) in optB88-vdW and 0.27 (30%) in RPBE. These are too few for a pass.", "A lower arrangement may exist. A fragment that is no step's reactant has seldom had such a start.", "Of 161 random states and tops on covered faces, a search twice as long from another seed found one lower by over 0.1 eV for 29 (18%), by 1.12 eV at most, and only a higher one for 25. It found one for 1 of the 2 that had none.", "In 14 random cases with no spin in the narrower cells, VASP's r²SCAN+rVV10 gave the saddles' heights over their two ends within 0.008 eV of this program's on average (1.0% of their mean size), and 0.04 eV at worst."], "search": "The learned potential PET-MAD relaxed 112 starts, and then 96 changes to the lowest. Another learned potential relaxed the lowest again, with more starts. DFT relaxed 5 of the proposed structures.", "reaction": "Rh(solid) + 5 CH4(g) → Rh(Cp)* + 7.5 H2(g)", "its_energy_eV": {"covered": {"rev-vdW-DF2": 4.32, "r²SCAN+rVV10": 4.87, "optB88-vdW": 4.3, "RPBE": 5.24, "range": "0.94 eV, 20% of their mean size (0.57 eV without RPBE)", "signs": "agree"}, "clean": {"rev-vdW-DF2": 4.45, "r²SCAN+rVV10": 4.95, "optB88-vdW": 4.45, "RPBE": 5.38}}, "rise_from_the_clean_face_eV": {"rev-vdW-DF2": -0.13, "r²SCAN+rVV10": -0.09, "optB88-vdW": -0.15, "RPBE": -0.14, "range": "0.06 eV, 47% of their mean size (0.06 eV without RPBE)", "signs": "agree"}, "in_rev-vdW-DF2": {"bonded": "Rh to 3 Si", "bonded_on_the_clean_face": "Rh to 2 Rh and 2 Si", "bonds_to_the_slab_Å": {"Rh1–Si(l)": [2.28, 2.33, 2.38]}, "own_bonds_Å": {"Rh1–C2": 2.27, "Rh1–C4": 2.29, "C2–C4": 1.42, "Rh1–C6": 2.29, "C4–C6": 1.43, "Rh1–C8": 2.31, "C6–C8": 1.43, "Rh1–C10": 2.29, "C2–C10": 1.44, "C8–C10": 1.42}, "bader_charge_e": -0.64, "bader_charges_e": {"Rh1": -0.51, "C2": -0.1, "C4": -0.08, "C6": -0.1, "C8": -0.08, "C10": -0.09}, "work_function_eV": {"the_layer_alone": 4.76, "with_it": 4.46}, "wavenumbers_cm-1": "46 54 62 150 159 166 278 297 315 567 570 775 789 801 811 813 877 880 984 1001 1040 1041 1101 1245 1327 1329 1399 1414 3126 3134 3144 3148 3159", "structure_Å": "Rh1 0.00 0.00 3.48; C2 0.59 1.10 5.39; H3 1.43 1.78 5.43; C4 -0.76 1.44 5.09; H5 -1.12 2.44 4.85; C6 -1.55 0.25 5.16; H7 -2.62 0.18 4.99; C8 -0.68 -0.83 5.53; H9 -0.98 -1.87 5.67; C10 0.64 -0.32 5.66; H11 1.52 -0.88 5.94; Si(l) -0.86 1.06 1.54; Si(l) -0.64 -1.49 1.89; Si(l) 1.94 0.05 2.19"}, "run_times": ["a search for a fragment's layers with the learned potential PET-MAD (132 atoms): 6,828 s on 16 vCPUs (AMD EPYC).", "anneals by molecular dynamics, and relaxations with a learned potential, and not DFT (120 atoms): 67 s on one shared H100.", "relaxations with a learned potential, and not DFT, 2 runs (120 to 131 atoms): 1 to 20 s each on one shared H100.", "rev-vdW-DF2 relaxation of a slab in our DFT code, 10 runs (120 to 131 atoms): 104 to 1,076 s each on 16 vCPUs (AMD EPYC, Intel Xeon).", "rev-vdW-DF2 single point on a slab in our DFT code, with a search for lower electronic states, 4 runs (120 to 131 atoms): 88 to 664 s each on 16 vCPUs (AMD EPYC, Intel Xeon).", "a search for a fragment's poses with the learned potential PET-MAD (131 atoms): 863 s on 16 vCPUs (AMD EPYC).", "r²SCAN+rVV10 single point on a slab in our DFT code, with a search for lower electronic states, 2 runs (120 to 131 atoms): 208 to 217 s each on 16 vCPUs (AMD EPYC).", "optB88-vdW single point on a slab in our DFT code, with a search for lower electronic states, 2 runs (120 to 131 atoms): 63 to 79 s each on 16 vCPUs (AMD EPYC, Intel Xeon).", "RPBE single point on a slab in our DFT code, with a search for lower electronic states, 2 runs (120 to 131 atoms): 33 to 88 s each on 16 vCPUs (AMD EPYC, Intel Xeon).", "rev-vdW-DF2 force constants of an adsorbate by finite differences in our DFT code, 2 runs (131 atoms): 1,570 to 1,945 s each on 16 vCPUs (Intel Xeon)."]}